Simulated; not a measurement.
{"material": "amorphous SiO₂/largely crystalline HfO₂ with an oxide layer of 75% Cs and 25% Ga", "family": "dipole layers between amorphous silica and largely crystalline hafnia", "design": {"dopant": "Ga", "codopant": "Cs", "share": 75}, "added_cations_1e14_per_cm2": {"Cs": 5.44, "Ga": 1.81}, "method": "Learned potentials made this structure. NEP89 quenched the two films, and PET-MAD relaxed them, and then, with every mass set to 25 u, melted the middle of the stack at 5000 K, held it at 3200 K for 4.5 ps, cooled it to 1400 K in 9 ps and then to 100 K, and relaxed it. r²SCAN at 500 eV (PAW, Γ point, dipole correction) then relaxed it for up to 12 steps, towards 0.12 eV/Å. Atoms tagged 0 stayed where the potentials put them, and those tagged 2 moved as one body. The undoped stacks' and crystalline oxides' values were calculated beforehand in the DFT code, with the same PAW files. A threshold shift is the vacuum step of a blank, which is the same stack with a layer of HfO₂, less this stack's.", "check_against_measurements": "This method missed its check: for six elements, differences between mean shifts were 0.32 V off, where 0.25 was allowed and predicting no change gives 0.44. That supports a large change's direction, and not its size. The other quantities are unchecked. No measured shift was compared for Cs. No measured shift was compared for Ga.", "limits": "There is no silicon channel, gate metal or fixed charge, and the layer was put at the interface by hand. The potentials have no explicit long-range electrostatics. PET-MAD's energies favour large dipoles more than r²SCAN's do, so it probably exaggerates differences between layers. The slab's free faces can set its gap. The melt's height is fixed by an assumed volume for each oxide, which the added thickness mostly repeats.", "note": "This is one small glass. Its step scatters from glass to glass by 0.6 to 1.2 V, depending on the layer, so only the mean of many is a prediction. A state's shares are as the DFT code divides it among the atoms, and another division would give other shares.", "zero_of_the_shifts": "The blank only adds HfO₂ to HfO₂, which should shift nothing, yet its vacuum step lies 0.26 ± 0.05 V from that of the stack with no layer, for an unknown cause. So the zero of these shifts is unsure by about that much, and those from the blank were mostly more negative than the measured ones.", "threshold_shift_of_all_cells_V": {"mean": -1.679, "standard_error": 0.126, "cells": 123, "mean_from_the_stack_with_no_layer": -1.419}, "r2SCAN": {"vacuum_step_hafnia_less_silica_eV": 0.814, "slab_gap_eV": 2.85, "highest_filled_state_shares": {"O": 0.95, "Si": 0.0, "Hf": 0.04, "Cs": 0.0, "Ga": 0.0}, "lowest_empty_state_shares": {"O": 0.68, "Si": 0.29, "Hf": 0.0, "Cs": 0.03, "Ga": 0.0}, "threshold_shift_V": -2.817, "largest_force_left_eV_per_angstrom": 0.106, "dopants": {"Cs": {"effective_coordination_number": 5.05, "oxygen_bond_angstrom": 3.047, "share_of_its_oxygens_on_Si": 0.42, "share_of_its_oxygens_on_Hf": 0.58}, "Ga": {"effective_coordination_number": 3.94, "oxygen_bond_angstrom": 1.851, "share_of_its_oxygens_on_Si": 0.43, "share_of_its_oxygens_on_Hf": 0.57}}, "Si_O_Si_bridges": 46, "oxygens_on_one_Si": 4, "O_O_bonds": 0}, "structure_from_the_learned_potentials": {"cell_angstrom": [10.5, 10.5, 31.0], "elements": "O O Si O Si Si Si O O O O Si O O O O O O O Si O Si O Si O Si Si O O Si O Si O O O O O Si O O Si O Si Si O O Si O O O O Si Si O O O Si O Si O O O O O O O O Si O Si Si O Hf O O Hf O Hf O O Hf O Hf O O O O O Hf Hf O O Hf O O O O Hf O O Hf O O O O O O O Hf Hf O O O O Hf O Hf O Hf Hf O O Hf Hf Hf O O Hf O O Hf O Hf O O O O Hf O Hf O O O O Cs O Cs Ga O O Cs Cs O O Cs O Cs Ga", "tags": "01110001101101101001010101101101101111000100010111111011000110001001110122111111122221211221121121211211112212212122222112221121222221112211212111111111111111", "positions_angstrom": [[1.367, 3.552, 9.401], [1.055, 4.761, 11.571], [6.813, 4.952, 9.912], [4.325, 4.504, 12.333], [2.68, 0.043, 7.606], [1.785, 3.06, 7.905], [7.221, 2.867, 6.29], [3.246, 8.773, 13.739], [8.84, 9.131, 11.388], [1.906, 1.447, 7.838], [6.259, 10.369, 11.738], [3.674, 7.82, 12.544], [5.672, 4.278, 8.993], [2.293, 3.503, 13.683], [5.047, 7.049, 13.02], [3.459, 10.0, 8.952], [4.689, 3.099, 14.628], [0.466, 3.497, 6.98], [2.461, 7.602, 8.932], [3.519, 10.196, 14.532], [6.526, 1.433, 5.889], [1.09, 6.12, 12.409], [8.234, 2.994, 7.642], [7.667, 10.203, 10.876], [9.153, 5.465, 6.912], [5.474, 5.636, 12.361], [9.332, 2.089, 12.056], [6.089, 9.77, 7.123], [8.374, 1.102, 11.226], [5.526, 0.992, 12.724], [8.081, 5.749, 9.23], [10.474, 8.873, 11.217], [10.316, 1.342, 13.116], [5.876, 3.805, 6.503], [2.353, 0.673, 13.852], [0.145, 7.326, 11.79], [6.034, 6.015, 10.89], [1.005, 3.298, 10.903], [10.291, 7.312, 8.225], [7.688, 7.738, 7.7], [4.943, 3.433, 7.813], [8.76, 3.282, 13.028], [8.811, 6.591, 8.033], [9.366, 3.856, 6.76], [3.839, 0.305, 6.458], [3.853, 8.518, 11.099], [5.399, 0.698, 6.855], [1.743, 1.971, 11.543], [9.973, 2.871, 10.835], [0.929, 3.861, 16.032], [2.585, 6.674, 12.346], [1.737, 4.581, 14.816], [7.242, 3.571, 12.574], [5.242, 8.067, 8.913], [7.24, 3.771, 10.965], [3.046, 5.334, 15.414], [3.756, 8.474, 9.484], [8.5, 3.417, 5.37], [6.584, 8.789, 8.29], [4.246, 1.92, 12.308], [0.79, 5.684, 13.972], [1.533, 9.385, 7.309], [3.312, 3.668, 7.603], [7.314, 9.8, 9.339], [5.037, 0.122, 13.996], [0.505, 9.265, 9.702], [5.182, 1.82, 8.045], [1.306, 0.828, 12.645], [6.625, 2.145, 13.054], [3.856, 3.226, 13.26], [1.046, 8.33, 8.488], [0.939, 9.833, 12.106], [8.43, 9.678, 24.095], [4.932, 0.614, 25.623], [3.51, 4.585, 20.115], [1.838, 5.823, 20.083], [8.004, 7.119, 21.617], [5.112, 4.149, 18.954], [7.772, 0.49, 17.906], [1.392, 4.395, 21.998], [10.029, 7.387, 21.585], [10.177, 5.546, 23.814], [1.425, 4.427, 24.099], [3.18, 0.29, 23.811], [3.178, 5.538, 23.805], [9.861, 0.452, 19.357], [10.18, 0.296, 23.803], [6.77, 0.483, 20.792], [10.298, 0.16, 21.294], [6.68, 7.014, 25.196], [1.428, 0.612, 25.624], [1.601, 7.018, 21.77], [3.278, 8.244, 21.53], [1.425, 3.054, 25.574], [9.106, 3.297, 19.254], [9.091, 8.448, 16.897], [4.924, 3.056, 25.578], [5.969, 2.092, 21.69], [3.177, 3.012, 23.617], [5.275, 4.151, 21.996], [6.711, 8.896, 21.356], [8.427, 5.866, 25.63], [1.489, 5.806, 18.116], [1.033, 1.805, 21.388], [8.937, 1.796, 21.401], [2.986, 7.567, 19.708], [10.178, 8.269, 23.617], [6.678, 8.267, 23.613], [6.596, 5.684, 21.48], [10.179, 7.016, 25.202], [4.929, 5.865, 25.619], [6.334, 5.536, 19.548], [10.18, 3.02, 23.616], [6.298, 2.763, 19.763], [3.18, 7.011, 25.192], [3.179, 8.264, 23.608], [10.18, 1.762, 25.197], [6.68, 0.295, 23.806], [6.68, 1.76, 25.201], [2.621, 2.982, 21.299], [8.634, 9.582, 22.03], [8.43, 0.613, 25.623], [1.429, 9.678, 24.095], [3.179, 1.761, 25.202], [8.081, 1.634, 19.499], [4.153, 1.729, 21.193], [8.428, 8.308, 25.569], [10.011, 3.571, 21.055], [4.928, 8.306, 25.567], [8.431, 3.054, 25.571], [4.928, 4.423, 24.098], [6.68, 5.542, 23.807], [8.429, 4.43, 24.101], [1.332, 3.495, 19.551], [5.667, 4.701, 17.087], [8.31, 4.421, 21.973], [1.431, 8.306, 25.568], [4.93, 9.677, 24.095], [5.227, 7.207, 21.506], [8.747, 9.318, 18.544], [1.431, 5.865, 25.625], [10.11, 8.586, 20.055], [6.674, 3.016, 23.62], [4.825, 9.618, 21.978], [5.051, 7.736, 17.629], [7.134, 8.581, 19.445], [1.34, 7.897, 16.242], [4.296, 4.114, 16.079], [3.411, 10.013, 16.072], [6.692, 4.952, 13.24], [7.743, 8.231, 14.362], [2.718, 0.445, 18.67], [10.259, 5.697, 20.477], [1.51, 9.638, 21.93], [8.893, 2.178, 15.853], [3.457, 3.35, 17.586], [8.755, 5.678, 17.834], [1.717, 4.034, 17.782]]}, "structure_after_r2SCAN": {"cell_angstrom": [10.5, 10.5, 31.0], "elements": "O O Si O Si Si Si O O O O Si O O O O O O O Si O Si O Si O Si Si O O Si O Si O O O O O Si O O Si O Si Si O O Si O O O O Si Si O O O Si O Si O O O O O O O O Si O Si Si O Hf O O Hf O Hf O O Hf O Hf O O O O O Hf Hf O O Hf O O O O Hf O O Hf O O O O O O O Hf Hf O O O O Hf O Hf O Hf Hf O O Hf Hf Hf O O Hf O O Hf O Hf O O O O Hf O Hf O O O O Cs O Cs Ga O O Cs Cs O O Cs O Cs Ga", "tags": "01110001101101101001010101101101101111000100010111111011000110001001110122111111122221211221121121211211112212212122222112221121222221112211212111111111111111", "positions_angstrom": [[1.367, 3.552, 9.401], [1.066, 4.861, 11.487], [6.797, 4.98, 9.93], [4.286, 4.593, 12.304], [2.68, 0.043, 7.606], [1.785, 3.06, 7.905], [7.221, 2.867, 6.29], [3.233, 8.881, 13.712], [8.813, 9.226, 11.388], [1.906, 1.447, 7.838], [6.213, 10.48, 11.702], [3.643, 7.896, 12.543], [5.672, 4.278, 8.993], [2.213, 3.618, 13.637], [5.014, 7.123, 12.994], [3.459, 10.0, 8.952], [4.6, 3.241, 14.64], [0.466, 3.497, 6.98], [2.461, 7.602, 8.932], [3.465, 10.311, 14.506], [6.526, 1.433, 5.889], [1.045, 6.204, 12.353], [8.234, 2.994, 7.642], [7.63, 10.275, 10.87], [9.153, 5.465, 6.912], [5.446, 5.706, 12.357], [9.273, 2.161, 12.033], [6.089, 9.77, 7.123], [8.334, 1.19, 11.155], [5.46, 1.102, 12.695], [8.081, 5.749, 9.23], [10.433, 8.923, 11.209], [10.25, 1.353, 13.049], [5.876, 3.805, 6.503], [2.292, 0.76, 13.81], [0.074, 7.373, 11.722], [6.013, 6.059, 10.871], [0.978, 3.37, 10.906], [10.291, 7.312, 8.225], [7.688, 7.738, 7.7], [4.943, 3.433, 7.813], [8.72, 3.321, 13.049], [8.811, 6.591, 8.033], [9.366, 3.856, 6.76], [3.839, 0.305, 6.458], [3.857, 8.573, 11.085], [5.399, 0.698, 6.855], [1.686, 2.016, 11.511], [9.932, 2.991, 10.85], [0.918, 4.114, 16.005], [2.527, 6.79, 12.303], [1.702, 4.758, 14.754], [7.205, 3.641, 12.613], [5.242, 8.067, 8.913], [7.221, 3.822, 10.992], [3.024, 5.554, 15.226], [3.756, 8.474, 9.484], [8.5, 3.417, 5.37], [6.584, 8.789, 8.29], [4.189, 2.039, 12.291], [0.701, 5.79, 13.89], [1.533, 9.385, 7.309], [3.312, 3.668, 7.603], [7.314, 9.8, 9.339], [4.977, 0.23, 13.96], [0.505, 9.265, 9.702], [5.182, 1.82, 8.045], [1.253, 0.874, 12.604], [6.574, 2.218, 13.056], [3.79, 3.343, 13.265], [1.046, 8.33, 8.488], [0.922, 9.865, 12.081], [8.208, 10.271, 23.981], [4.71, 1.207, 25.508], [3.289, 5.147, 19.995], [1.629, 6.386, 19.985], [7.792, 7.689, 21.524], [4.932, 4.652, 18.919], [7.574, 0.999, 17.826], [1.182, 4.978, 21.871], [9.816, 7.922, 21.5], [9.955, 6.139, 23.699], [1.203, 5.02, 23.985], [2.958, 0.883, 23.696], [2.956, 6.131, 23.69], [9.678, 0.987, 19.268], [9.958, 0.888, 23.688], [6.559, 1.034, 20.678], [10.092, 0.738, 21.227], [6.458, 7.607, 25.081], [1.206, 1.205, 25.509], [1.396, 7.578, 21.675], [3.06, 8.808, 21.431], [1.203, 3.648, 25.459], [8.93, 3.825, 19.151], [8.979, 9.05, 16.799], [4.702, 3.649, 25.463], [5.78, 2.637, 21.608], [2.955, 3.605, 23.503], [5.06, 4.722, 21.87], [6.499, 9.464, 21.255], [8.205, 6.459, 25.515], [1.373, 6.243, 17.978], [0.811, 2.379, 21.352], [8.713, 2.36, 21.305], [2.736, 8.137, 19.594], [9.956, 8.862, 23.502], [6.456, 8.86, 23.498], [6.385, 6.259, 21.381], [9.957, 7.609, 25.087], [4.707, 6.458, 25.504], [6.118, 6.087, 19.444], [9.958, 3.612, 23.501], [6.167, 3.338, 19.718], [2.958, 7.604, 25.078], [2.957, 8.857, 23.494], [9.958, 2.356, 25.083], [6.458, 0.888, 23.691], [6.458, 2.354, 25.086], [2.415, 3.537, 21.216], [8.411, 10.163, 21.913], [8.208, 1.206, 25.509], [1.207, 10.271, 23.98], [2.957, 2.354, 25.087], [7.885, 2.175, 19.402], [3.971, 2.325, 21.025], [8.206, 8.901, 25.454], [9.803, 4.122, 20.978], [4.706, 8.899, 25.452], [8.209, 3.647, 25.456], [4.706, 5.016, 23.984], [6.458, 6.135, 23.693], [8.207, 5.023, 23.986], [1.142, 3.956, 19.471], [5.564, 5.09, 17.022], [8.098, 4.997, 21.858], [1.209, 8.899, 25.453], [4.708, 10.27, 23.98], [5.015, 7.786, 21.38], [8.564, 9.839, 18.486], [1.209, 6.458, 25.51], [9.902, 9.1, 19.962], [6.452, 3.609, 23.505], [4.599, 10.201, 21.861], [4.832, 8.139, 17.651], [6.934, 9.103, 19.343], [1.124, 8.206, 16.107], [4.247, 4.383, 16.035], [3.337, 10.197, 16.043], [6.655, 5.029, 13.243], [7.423, 8.713, 14.554], [2.554, 0.858, 18.602], [10.061, 6.248, 20.344], [1.299, 10.213, 21.814], [9.306, 2.118, 15.918], [3.356, 3.748, 17.563], [8.532, 6.15, 17.727], [1.629, 4.46, 17.761]]}, "run_times": ["melt and quench of 2 cells with the learned potential PET-MAD, 64 runs (158 atoms): 3,193 to 6,081 s each on 4 vCPUs (AMD EPYC).", "r²SCAN relaxation, 125 runs (158 atoms): 126 to 1,366 s each on 16 vCPUs (AMD EPYC, Intel Xeon).", "HSE06 single point, 4 runs (158 atoms): 643 to 978 s each on 16 vCPUs (AMD EPYC, Intel Xeon)."]}